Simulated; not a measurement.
{"material": "amorphous B₇₄H₂₆ at 1.725 g/cm³", "family": "covalent amorphous films", "design": {"base": "B", "second": "H", "second_percent": 26, "third": null, "third_percent": 0, "fourth": null, "fourth_percent": 0, "packing": 81}, "nominal_atomic_percent": {"B": 74.0, "H": 26.0}, "method": "One cell of this glass, which learned potentials quenched from the melt and DFT then relaxed. One cell's values scatter about the glass's. Springs hindered gas molecules from forming while it was hot, and where there is Si they also hinder any O from bonding to C or H. The density is an input. So fast a quench leaves far more dangling bonds than a real film has, and the composition may really crystallise or unmix. VASP then calculated the cells in r²SCAN+rVV10 at one k-point, without spin. A cell counts as relaxed if no force is over 0.15 eV/Å. A learned potential proposes how the ions follow a strain or a field, and directions in which it slides are pinned. That can leave one cell's modulus a fifth too high. The moduli are Voigt's averages, an upper bound. Neighbours are counted within 0.4 Å of the sum of their covalent radii but not across four-membered rings, and their means are over the atoms other than hydrogen. The mean bond length averages each kind of bond's median, and leaves out bonds to hydrogen. The formation energy is from the elements' crystals and molecules, whose runs had their own cutoff and k-meshes, with no correction. The electrons' responses are plain r²SCAN's. The spectrum is of independent electrons on a finer mesh, with the empty bands raised by HSE06's shift. The index is at 633 nm, from ε∞ in a finite field, with that spectrum's dispersion. A defect's absorption can pull a cell's index below √ε∞.", "check_against_measurements": {"summary": "Against measurements on deposited films, at their measured densities, this method's mean error, and its root-mean-square error in a change, were: Young's modulus 15% high and 31% (9 cases, and 4 with no value); index 31% high and 76% (10 cases, and 7 with no value); dielectric constant κ 4% low and 23% (13 cases, and 1 with no value). Over amorphous materials of all sorts, they were 1% high and 2% for 50 bond lengths, and 1% high and 13% for 53 coordination numbers. The index did no better than predicting no change. No formation energy or thermal conductivity was compared.", "properties": {"Young's modulus": {"bar": "missed, with an error in a change of 31%, against a bar of 22% and 143% for predicting no change", "least_change_taken_as_resolved": "37%"}, "dielectric constant κ": {"bar": "missed, with an error in a change of 23%, against a bar of 15% and 40% for predicting no change", "least_change_taken_as_resolved": "27%"}, "mean bond length": {"bar": "missed, with an error in a change of 2.7% among films, against a bar of 2% and 22% for predicting no change", "least_change_taken_as_resolved": "4%"}, "mean coordination number": {"bar": "missed, with an error in a change of 13% (15% among films), against a bar of 10% and 69% for predicting no change", "least_change_taken_as_resolved": "17%"}}, "failed": {"refractive index": "an error in a change of 76%, against a bar of 3.5% and 18% for predicting no change"}}, "caution": "Some of these results are doubtful; see the notes after them.", "atoms_in_the_cell": {"B": 89, "H": 31}, "density_g_per_cm3": 1.725, "youngs_modulus_gpa": 136.258, "mean_coordination": 6.079, "mean_bond_length_angstrom": 1.789, "formation_energy_ev_per_atom": 0.116, "pressure_gpa": -2.202, "bulk_modulus_gpa": 65.596, "shear_modulus_gpa": 59.048, "failures": [], "structure_from_the_learned_potential": {"cubic_cell_side_angstrom": 9.852, "positions_angstrom": {"B": [[8.085, 5.84, 1.859], [2.003, 2.999, 2.5], [4.6, 3.353, 4.12], [4.175, 1.101, 2.095], [7.019, 4.452, 1.487], [4.851, 4.33, 5.588], [1.52, 4.453, 6.96], [5.189, 0.545, 4.894], [2.757, 3.021, 9.483], [5.625, 7.118, 0.114], [1.647, 4.199, 4.001], [3.784, 5.727, 5.953], [2.991, 3.724, 1.223], [2.056, 0.11, 9.518], [2.725, 0.107, 4.003], [6.484, 9.843, 6.221], [4.383, 1.527, 6.161], [4.02, 8.607, 6.717], [7.346, 1.201, 3.356], [4.054, 7.883, 3.052], [8.698, 4.194, 1.885], [0.823, 9.019, 0.418], [1.166, 8.738, 8.273], [2.471, 6.889, 5.757], [3.759, 2.747, 2.475], [7.77, 1.187, 6.267], [3.659, 0.014, 5.526], [5.262, 8.816, 5.569], [2.656, 1.488, 3.034], [5.321, 8.806, 3.788], [2.03, 3.476, 5.551], [9.664, 3.879, 0.445], [1.554, 1.78, 9.144], [6.93, 4.314, 9.585], [5.835, 2.058, 4.15], [3.009, 5.437, 1.643], [7.409, 2.309, 4.916], [4.903, 5.29, 4.198], [5.877, 8.955, 9.737], [3.127, 8.348, 1.515], [3.888, 6.1, 3.137], [2.37, 8.558, 3.087], [2.6, 6.261, 8.776], [1.099, 1.578, 2.184], [8.088, 9.407, 5.655], [6.896, 6.523, 7.651], [0.964, 6.076, 6.431], [0.936, 0.9, 0.681], [3.541, 7.038, 7.231], [8.542, 3.979, 8.886], [2.228, 0.334, 7.818], [3.804, 0.122, 0.629], [6.118, 1.635, 5.854], [9.596, 5.353, 9.222], [2.88, 2.908, 4.092], [2.57, 6.79, 0.595], [8.188, 9.472, 3.923], [1.082, 5.588, 8.179], [3.692, 2.904, 5.655], [6.109, 7.959, 8.39], [7.991, 3.248, 0.546], [6.94, 5.959, 0.518], [4.134, 6.861, 1.499], [5.497, 0.662, 3.141], [1.188, 7.221, 3.145], [2.154, 5.71, 3.198], [8.598, 6.554, 0.306], [3.294, 1.165, 9.018], [9.697, 5.49, 1.142], [2.681, 7.163, 4.066], [1.728, 7.209, 7.578], [6.763, 9.295, 3.001], [3.939, 5.463, 7.835], [8.619, 1.028, 4.797], [3.27, 4.257, 6.64], [1.215, 2.892, 0.764], [2.643, 4.426, 8.362], [6.031, 5.315, 8.745], [5.171, 6.603, 8.237], [5.543, 1.148, 7.439], [3.962, 0.38, 7.395], [6.906, 8.373, 4.542], [7.868, 5.628, 8.837], [5.455, 9.227, 7.472], [2.157, 5.205, 5.491], [4.608, 8.379, 0.799], [1.454, 7.963, 1.56], [4.187, 2.367, 0.697], [1.311, 6.182, 1.715]], "H": [[0.246, 9.27, 7.724], [9.679, 0.152, 0.52], [9.094, 8.985, 3.334], [7.005, 8.785, 1.961], [7.771, 3.438, 4.907], [8.689, 7.738, 0.251], [5.284, 2.593, 0.327], [9.748, 1.38, 4.713], [6.041, 5.631, 4.211], [0.782, 1.995, 8.273], [0.17, 7.267, 3.746], [6.126, 4.118, 2.189], [8.211, 1.488, 7.323], [0.309, 8.383, 9.26], [1.687, 0.739, 6.848], [7.036, 6.466, 6.482], [1.034, 3.253, 6.451], [5.823, 4.176, 6.258], [9.756, 6.22, 5.915], [7.813, 1.702, 2.4], [7.363, 7.672, 8.139], [7.173, 7.231, 4.666], [8.65, 3.378, 7.87], [8.799, 8.696, 6.281], [0.468, 4.019, 4.071], [0.108, 1.478, 2.805], [8.981, 3.681, 2.909], [5.987, 1.75, 8.35], [6.645, 9.812, 0.141], [7.977, 6.49, 2.846], [7.788, 2.078, 0.589]]}}, "structure_relaxed_by_dft": {"cubic_cell_side_angstrom": 9.852, "positions_angstrom": {"B": [[7.997, 5.796, 1.78], [1.92, 2.998, 2.57], [4.517, 3.31, 4.094], [4.061, 1.079, 2.107], [6.944, 4.392, 1.407], [4.815, 4.262, 5.564], [1.498, 4.436, 6.962], [5.127, 0.543, 4.89], [2.686, 3.065, 9.509], [5.558, 7.071, 0.102], [1.571, 4.184, 4.036], [3.775, 5.671, 5.926], [2.938, 3.721, 1.26], [1.956, 0.135, 9.478], [2.664, 0.095, 4.042], [6.512, 9.811, 6.177], [4.366, 1.503, 6.203], [4.03, 8.582, 6.761], [7.272, 1.186, 3.282], [3.986, 7.86, 3.1], [8.628, 4.159, 1.808], [0.778, 9.055, 0.455], [1.069, 8.747, 8.305], [2.489, 6.839, 5.729], [3.661, 2.734, 2.517], [7.77, 1.194, 6.187], [3.632, 9.825, 5.531], [5.271, 8.792, 5.597], [2.542, 1.451, 3.025], [5.267, 8.747, 3.839], [1.983, 3.467, 5.579], [9.605, 3.861, 0.354], [1.54, 1.804, 9.078], [6.859, 4.254, 9.484], [5.74, 2.036, 4.129], [2.948, 5.43, 1.656], [7.338, 2.321, 4.83], [4.836, 5.28, 4.237], [6.034, 8.885, 9.834], [3.129, 8.36, 1.514], [3.823, 6.079, 3.143], [2.312, 8.561, 3.104], [2.584, 6.268, 8.794], [0.98, 1.674, 2.117], [8.142, 9.438, 5.56], [6.805, 6.531, 7.581], [0.951, 6.086, 6.434], [0.861, 0.961, 0.631], [3.544, 7.004, 7.222], [8.483, 3.953, 8.801], [2.22, 0.303, 7.804], [3.679, 0.155, 0.645], [6.086, 1.596, 5.817], [9.537, 5.337, 9.155], [2.784, 2.817, 4.117], [2.529, 6.791, 0.61], [8.155, 9.503, 3.809], [1.051, 5.599, 8.165], [3.617, 2.851, 5.676], [6.12, 7.964, 8.408], [7.94, 3.202, 0.467], [6.843, 5.894, 0.435], [4.113, 6.889, 1.483], [5.386, 0.61, 3.116], [1.138, 7.23, 3.142], [2.089, 5.712, 3.187], [8.493, 6.528, 0.208], [3.27, 1.12, 9.032], [9.627, 5.488, 1.088], [2.636, 7.152, 4.041], [1.729, 7.228, 7.576], [6.678, 9.292, 2.979], [3.972, 5.419, 7.875], [8.576, 1.082, 4.679], [3.245, 4.218, 6.67], [1.145, 2.895, 0.704], [2.616, 4.417, 8.381], [5.915, 5.252, 8.652], [5.113, 6.647, 8.244], [5.572, 1.129, 7.452], [3.98, 0.35, 7.464], [6.939, 8.397, 4.551], [7.77, 5.576, 8.749], [5.498, 9.225, 7.456], [2.107, 5.178, 5.48], [4.614, 8.431, 0.738], [1.421, 7.972, 1.574], [4.121, 2.313, 0.724], [1.225, 6.192, 1.696]], "H": [[0.094, 9.264, 7.842], [9.62, 0.093, 0.552], [9.048, 9.002, 3.216], [6.819, 8.679, 1.958], [7.658, 3.466, 4.83], [8.579, 7.712, 0.109], [5.211, 2.511, 0.315], [9.704, 1.459, 4.623], [5.994, 5.592, 4.229], [0.85, 2.011, 8.13], [0.123, 7.292, 3.749], [6.05, 4.059, 2.112], [8.245, 1.519, 7.219], [0.457, 8.189, 9.352], [1.674, 0.616, 6.803], [6.918, 6.503, 6.405], [0.99, 3.252, 6.492], [5.774, 4.081, 6.252], [9.737, 6.244, 5.928], [7.678, 1.692, 2.308], [7.359, 7.63, 8.065], [7.243, 7.258, 4.612], [8.591, 3.361, 7.776], [8.924, 8.76, 6.142], [0.379, 4.061, 4.122], [9.819, 1.547, 2.702], [8.915, 3.625, 2.822], [6.03, 1.763, 8.336], [6.75, 9.817, 0.121], [7.814, 6.469, 2.739], [7.742, 2.028, 0.477]]}}, "notes_on_the_results": {"known_limit": "A later test found that the cells of amorphous B₇₄H₂₆ at 1.725 g/cm³ (a packing of 81) have partly unmixed. On average, B is 93% of the atoms in a cell's richer half and 51% in the other, where a random mix would give about 81% and 68%. The means over the cells may therefore depend on their size, and needn't be a uniform film's. "}, "run_times": ["melt and quenches on learned NEPs in LAMMPS, and an anneal on PET-MAD-S 1.6, 6 runs (120 to 122 atoms): 3,674 to 7,812 s each on 4 vCPUs (AMD EPYC, Intel Xeon).", "r²SCAN+rVV10 relaxation in VASP, 4 runs (120 to 122 atoms): 479 to 1,017 s each on 16 vCPUs (AMD EPYC).", "r²SCAN response to a field in VASP (120 atoms): 1,106 s on 16 vCPUs (Intel Xeon).", "a step, with no result: 2,817 s on 16 vCPUs (AMD EPYC).", "r²SCAN+rVV10 force constants in VASP (120 atoms): 530 s on 16 vCPUs (AMD EPYC).", "r²SCAN+rVV10 elastic constants in VASP, 4 runs (120 to 122 atoms): 621 to 978 s each on 16 vCPUs (AMD EPYC, Intel Xeon).", "HSE06 levels in VASP, 2 runs (120 atoms): 51 to 62 s each on 16 vCPUs (AMD EPYC).", "r²SCAN optical spectrum in VASP, 2 runs (120 atoms): 244 to 284 s each on 16 vCPUs (AMD EPYC).", "r²SCAN response to a field in VASP, with no result: 149 s on 16 vCPUs (AMD EPYC)."]}